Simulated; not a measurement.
{"formula": "ZnNiTe3O8", "space_group": "C2", "property": "magnetic ground state among collinear orders", "method": {"name": "r²SCAN+U (U = 2.4 eV on Ni)", "program": "dft", "known_error": "On oxides and halides with a U in our tests, it told rightly whether a magnet has a net moment or is an antiferromagnet in 158 of 184, missed measured ordered moments by 0.3 μB on average, and gave an order to 10 of 11 that really have none. Its competing phases and elements may have used any of our builds. Put on one zero, their energies agreed within 0.13 meV per atom in nine of ten, but about one magnetic run in fifty ended in another state."}, "notes": ["The moments are spins alone, and a site's is that within a sphere whose radius is about 0.4 of its atom's shortest bond.", "A label such as O8 counts that element's sites, in the structure's order.", "The values with spin–orbit coupling rest on a further run, with no atom moved and the spins started along c. All the others leave it out.", "In our tests on oxides of divalent Mn or Ni, the gap in r²SCAN with a U was mostly too narrow, by up to 1.8 eV."], "caution": "Some of these results are doubtful; see the notes after them.", "structure": {"cell": {"a": 12.536, "b": 5.213, "c": 11.646, "beta": 98.86}, "sites": [["Zn", "4c", 0.2302, 0, 0.0969], ["Ni", "4c", 0.2341, 0.6104, 0.6046], ["Te", "2a", 0, 0.6465, 0], ["Te", "2b", 0, 0.9682, 0.5], ["Te", "4c", 0.1351, 0.9908, 0.8012], ["Te", "4c", 0.137, 0.61, 0.3101], ["O", "4c", 0.0808, 0.8732, 0.1047], ["O", "4c", 0.0812, 0.7394, 0.6033], ["O", "4c", 0.1138, 0.6736, 0.8863], ["O", "4c", 0.1135, 0.9371, 0.3851], ["O", "4c", 0.1982, 0.4407, 0.4475], ["O", "4c", 0.2011, 0.1597, 0.9375], ["O", "4c", 0.2318, 0.2796, 0.714], ["O", "4c", 0.2372, 0.3028, 0.226]], "relaxed_in": "r²SCAN+U (U = 2.4 eV on Ni)", "starting_structure": "a calculated one from the Materials Project"}, "values": {"magnetic_order": "antiferromagnetic", "kind_of_order_is_decided_in_this_method": true, "net_moment_μB_per_formula_unit": 0.0, "site_moments_μB": {"Ni": [1.7, -1.7], "O8": [0.03, -0.03]}, "with_spin_orbit": {"sizes_of_spin_moments_μB": {"Ni": 1.7}}, "without_it_on_the_same_k_points": {"sizes_of_spin_moments_μB": {"Ni": 1.7}}, "list_of_orders": [{"order": "the ground state's order (spins opposed in all of the Ni–Ni pairs at 3.63 Å, none at 6.00 Å and none at 9.52 Å)", "energy_meV_per_magnetic_atom": -5.6}, {"order": "spins opposed in all of the Ni–Ni pairs at 3.63 Å, none at 6.00 Å and all at 9.52 Å", "energy_meV_per_magnetic_atom": -5.6}, {"order": "spins opposed in half of the Ni–Ni pairs at 3.63 Å, half at 6.00 Å and half at 9.52 Å", "energy_meV_per_magnetic_atom": -5.1}, {"order": "spins opposed in none of the Ni–Ni pairs at 3.63 Å, all at 6.00 Å and none at 9.52 Å", "energy_meV_per_magnetic_atom": -3.5}, {"order": "parallel spins", "energy_meV_per_magnetic_atom": 0}]}, "ground_state": {"method": "r²SCAN+U", "program": "dft", "energy_above_hull_meV_per_atom": 1}, "notes_on_the_results": {"notes": ["By their coarse meshes of k-points, the list's energies can be several meV off.", "Spins are opposed in all of the Ni–Ni pairs at 3.63 Å and in none at 5.21 Å.", "This is the lowest state found from 12 collinear starts. The list's distances and energies, per Ni, are from rougher runs with fewer k-points, on the structure relaxed from parallel spins. With the full k-points, and relaxed only where that promised a gain, this state lies 5.6 meV per Ni below parallel spins. Relaxing this order promised next to no gain, so its structure is the one to which the parallel start relaxed. The list leaves out further states, from −3.5 up."]}}